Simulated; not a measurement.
{"formula": "SrCaCdBi2", "space_group": "Cmc2_1", "property": "electric field gradients and quadrupole couplings", "method": {"name": "r²SCAN+rVV10", "program": "dft", "known_error": "In our tests on 74 crystals, 83 quadrupole couplings of various elements lay typically 10% from the measured ones, and within 25% four times in five, though small ones can be far off."}, "notes": ["The gradients are for atoms at rest. Vzz is the tensor's principal value of largest size. A coupling is the size of eQVzz/h, for the isotope's tabulated quadrupole moment Q (Stone, IAEA, INDC(NDS)-0833, 2021, and for Bi arXiv:2503.19488). A site's number counts its element's sites in the structure's order. The gradients are calculated with harder PAW data than usual, which can change the gradients at elements other than Bi by about a tenth.", "Spin–orbit coupling is left out, which can move the gradients at and beside Bi. In our tests it moved some heavy elements' by next to nothing, and Bi's in Bi₂Se₃ by over half.", "The remaining notes are on the crystal's structure and ground state.", "Without spin–orbit coupling, the gap in r²SCAN+rVV10 of a compound of Pb, Bi or Po can be far wider than the real one, as it is in PbTe and Bi₂Te₃.", "With spin–orbit coupling a gap in r²SCAN+rVV10 is usually too narrow, so it needn't be nearer the real one than the gap without."], "caution": "Some of these results are doubtful; see the notes after them.", "values": {"sites": {"Sr": {"Vzz_1e21_V_per_m2": 1.44, "asymmetry": 0.27, "isotope": "87Sr", "quadrupole_coupling_size_MHz": 10.6, "highest_NQR_line_MHz": 1.76}, "Ca": {"Vzz_1e21_V_per_m2": 0.82, "asymmetry": 0.24, "isotope": "43Ca", "quadrupole_coupling_size_MHz": 0.805, "highest_NQR_line_MHz": 0.171}, "Cd": {"Vzz_1e21_V_per_m2": -3.23, "asymmetry": 0.96}, "Bi1": {"Vzz_1e21_V_per_m2": -41.6, "asymmetry": 0.2, "Vzz_axis": "at 88° to its shortest bond (to Cd)", "isotope": "209Bi", "quadrupole_coupling_size_MHz": 425, "highest_NQR_line_MHz": 70.6}, "Bi2": {"Vzz_1e21_V_per_m2": -39.2, "asymmetry": 0.85, "Vzz_axis": "along a", "isotope": "209Bi", "quadrupole_coupling_size_MHz": 400, "highest_NQR_line_MHz": 62.5}}}, "structure": {"cell": {"a": 4.774, "b": 17.41, "c": 8.046}, "sites": [["Sr", "4a", 0, 0.0296, 0], ["Ca", "4a", 0, 0.2034, 0.353], ["Cd", "4a", 0, 0.4067, 0.1635], ["Bi", "4a", 0, 0.1819, 0.751], ["Bi", "4a", 0, 0.4262, 0.7863]], "relaxed_in": "r²SCAN+rVV10", "starting_structure": "a calculated one from the Open Quantum Materials Database"}, "ground_state": {"method": "r²SCAN+rVV10", "program": "dft", "energy_above_hull_meV_per_atom": 24, "magnetic_order": "none"}, "notes_on_the_results": {"notes": ["By Löwdin's projections, Bi1's p orbital along the axis of Vzz holds 1.52 electrons, and the two across it 1.38 each on average; Bi2's p orbital along the axis of Vzz holds 1.43 electrons, and the two across it 1.34 each on average. These counts move charge from anions to cations, so they compare only between sites with like neighbours, and to about 0.03 electron. In our tests an imbalance of under 0.2 electron followed the gradient poorly.", "Where the asymmetry is near 1, Vzz's sign and axis say little."]}, "run_times": {"this_property": ["r²SCAN+rVV10 single point with electric field gradients (10 atoms, 144 k-points, 800 eV cutoff): 2.1 min on 4 vCPUs (Intel Xeon).", "r²SCAN+rVV10 single point (10 atoms, 144 k-points): 79 s on 4 vCPUs (Intel Xeon).", "Together these used 14 vCPU-minutes."]}}